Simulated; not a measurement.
{"formula": "Mg4Rh3Ag", "space_group": "R-3m", "property": "relaxed structure and formation energy", "method": {"name": "r²SCAN", "program": "dft", "known_error": "On alloys and other crystals with few anions or none in our tests, it missed measured formation enthalpies by 0.05 eV per atom and volumes by 1.5% on average. Its competing phases and elements may have used one too. Put on one zero, their energies agreed within 0.13 meV per atom in nine of ten, but about one magnetic run in fifty ended in another state."}, "notes": ["A learned potential took the relaxation's first steps, and DFT finished it. No distortion of lower symmetry was looked for, except any that an order of spins or orbitals brings, so the crystal may be unstable against one.", "The hull is built from a list of measured and predicted phases of these elements, in the same method. Most of those were relaxed by a learned potential and then loosely by DFT, which in a few left the potential's cell as it was.", "In our tests the cohesive energies of 22 transition metals missed by 0.4 eV per atom on average, and a compound carries its elements' errors in proportion.", "The states at the Fermi level are averaged over about 0.1 eV.", "A label such as Mg1 counts that element's sites, in the structure's order.", "The formation energy is relative to hcp Mg, fcc Rh and fcc Ag."], "values": {"formation_energy_eV_per_atom": -0.444, "energy_above_hull_meV_per_atom": 3, "cohesive_energy_eV_per_atom": 3.7, "band_gap_eV": 0.0, "states_at_fermi_level_per_eV_per_atom": 0.37, "unenhanced_sommerfeld_coefficient_mJ_per_K2_per_mol_of_atoms": 0.86, "density_g_per_cm3": 6.96, "volume_Å3_per_atom": 15.32, "magnetic_order": "none", "dimensions_of_bonding": 3, "is_polar": false, "nearest_neighbours_Å": {"Mg–Rh": 2.62, "Mg–Ag": 2.74}, "neighbours": {"Mg1": "5 Rh (1 at 2.62, 3 at 2.67 and 1 at 2.73 Å), 3 Ag at 2.74 Å and 3 Mg at 3.13 Å", "Mg2": "7 Rh (1 at 2.68, 3 at 2.69 and 3 at 2.76 Å), 1 Ag at 2.79 Å and 6 Mg (3 at 3.04 and 3 at 3.13 Å)", "Rh1": "8 Mg (2 at 2.62 and 6 at 2.69 Å) [cube]", "Rh2": "8 Mg at 2.67 to 2.76 Å and 3 Ag at 3.10 Å", "Ag": "8 Mg (6 at 2.74 and 2 at 2.79 Å) and 6 Rh at 3.10 Å"}, "shortest_distances_of_other_pairs_Å": {"Rh–Rh": 3.16}, "lowest_mixture_of_other_formulas": [{"formula": "Mg3Rh2Ag", "space_group": "Cmmm", "share_of_atoms": 0.5, "formation_energy_eV_per_atom": -0.437, "structure_is_from": "Alexandria"}, {"formula": "Mg6Rh5Ag", "space_group": "Cmmm", "share_of_atoms": 0.5, "formation_energy_eV_per_atom": -0.457, "structure_is_from": "Alexandria"}], "energy_above_that_mixture_meV_per_atom": 3}, "structure": {"cell": {"a": 4.43, "c": 21.624}, "sites": [["Mg", "6c", 0, 0, 0.121], ["Mg", "6c", 0, 0, 0.3712], ["Rh", "3a", 0, 0, 0], ["Rh", "6c", 0, 0, 0.2473], ["Ag", "3b", 0, 0, 0.5]], "relaxed_in": "r²SCAN", "before_relaxation": {"source": "a calculated one from the Alexandria database", "space_group": "R-3m", "cell": {"a": 4.47, "c": 21.845}, "sites": [["Mg", "6c", 0, 0, 0.121], ["Mg", "6c", 0, 0, 0.3711], ["Rh", "3a", 0, 0, 0], ["Rh", "6c", 0, 0, 0.2473], ["Ag", "3b", 0, 0, 0.5]]}}, "notes_on_the_results": {"notes": ["Another structure of this formula, one built by analogy with a form of Mg₄Rh₃Cu, in space group I4/mmm, lies 5 meV per atom below the crystal, which counts as a tie, and has nearly the same volume.", "The relaxed crystal is itself among the listed phases, one from Alexandria.", "No lower state came from starting with parallel spins."]}, "run_times": {"relaxation_and_ground_state": ["The learned potential PET-MAD, first guess at the structure, which DFT may not use (8 atoms): 13 s on 4 vCPUs (AMD EPYC).", "r²SCAN single point, 5 runs (8 atoms): from 8 s (256 k-points, light settings) to 19 s (864 k-points) on 4 vCPUs (AMD EPYC), summing to 59 s.", "r²SCAN relaxation (8 atoms, 338 k-points, 5 steps): 18 s on 4 vCPUs (AMD EPYC).", "r²SCAN single point with band energies (8 atoms, 392 k-points, bands at 180 k-points): 19 s on 4 vCPUs (AMD EPYC).", "Together these used 7.3 vCPU-minutes."]}}